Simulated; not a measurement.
{"step": "Rh(C2H4)2(Cp)* → Rh(C2H4)(Cp)* + C2H4*", "covered_by": "NH*, 6 in the cell, or 3.8 a nm²", "abbreviations": {"Cp": "cyclopentadienyl, C5H5"}, "face": "Rh(111)", "about": "Part of a network of reactions for the thermal atomic layer deposition of Rh on itself. The slab was cut from the crystal at rev-vdW-DF2's lattice (a = 3.811 Å), and is 6.6 Å thick, with its lowest 50% of atoms held. In rev-vdW-DF2's tests of this slab with Cl, CO and an adatom, a finer k-mesh than the energies' moved an energy of adsorption by up to 0.01 eV (0.6%), a wider cell (where the site was the same) by 0.04 eV (2.1%), and more held layers by 0.06 eV (3.0%), where the percentages are of those energies' mean size. The clean slab has no moment in rev-vdW-DF2, but r²SCAN+rVV10 has a magnetic state that is 3 meV an atom lower, which isn't used.", "method": "Plane-wave PAW DFT in our DFT code. rev-vdW-DF2 made the structures and vibrations, from starts that learned potentials proposed, and r²SCAN+rVV10, optB88-vdW and RPBE are single points on those structures. optB88-vdW is close kin to rev-vdW-DF2, so their agreement shows little. RPBE has no dispersion, so it binds large fragments too weakly, to the slab and to each other. A star marks what is adsorbed. Energies are electronic, with no zero-point energy unless they say so. PET-MAD ran with D3 dispersion. The slab is Rh100, with its lowest 50 atoms held, in a cell of 1.57 nm² by 27.5 Å, with a dipole correction. Its k-mesh is 2×2 shifted for structures and 3×3 for energies, which are extrapolated from a Gaussian smearing of 0.2 eV. Each energy had a search for lower electronic states. rev-vdW-DF2's also tested for a magnet, and the other methods have spin only where it found one. In a bond or a structure the slab's atoms are marked (s) and the layer's (l), and z is from the slab's highest atom under the layer alone. Atoms count as bonded within 1.22 times the sum of their covalent radii plus 0.1 Å, and hollows of different stacking aren't told apart. Wavenumbers are with the slab held still, so by the reduced mass the stretch of a bond to one of its atoms is too low, by up to about half where that atom is much the lighter. The layer is held still too, so the stretch of a heavy atom's bond to one of its light atoms can be several times too low. The layer's copies are spectators, and whatever the equation names is added to them. Every structure has that same count, which stay whole on the slab but are arranged anew, and its energy is taken against the layer alone, as its own search arranged it, which needn't be the lowest way. What is added can squeeze the spectators into the rest of a small cell, which can cost more than on a wide face at this coverage. Only a metal atom that is added, bare or in a complex, may bond to spectators, and not if one of its ligands is their like. Any other bond to one counts as another species, and so as another step. Whether such a layer would form, or last at a process's temperature, isn't tested here. Each reactant and product is at its lowest found, in a cell of its own with the whole layer. But Rh(C2H4)2(Cp)* was sought by landing the free molecule, so a lower form may lie behind a barrier. A path may pass through such a form, and the values still count from the given one.", "the_layer_alone_in_rev-vdW-DF2": {"copies_by_their_bonds": {"N to 3 Rh": 6}}, "search": "The learned potential PET-MAD began 32 scans, tried tops in 64 further arrangements of the spectators, and refined the lowest. DFT tried 3 of its lowest paths, and a lower one may exist. Moves between sites, of the spectators too, are taken to be faster than the step.", "known_errors": ["Against 15 barriers of small molecules on Ru, Rh, Ir and NiAl, derived from measurements (three are those of functionals that match molecular beams, one of them RPBE), the mean absolute error was 0.41 eV (46% of the mean size) in rev-vdW-DF2, 0.50 (55%) in r²SCAN+rVV10, 0.35 (39%) in optB88-vdW and 0.16 (18%) in RPBE. On average rev-vdW-DF2 put the 7 from the gas 0.56 eV (77%) too low, the 5 splittings on the surface 0.29 eV (31%) too low and the 3 recombinations 0.28 eV (22%) too high. In rev-vdW-DF2, 29 differences between them of over 0.2 eV (0.87 on average) were 58% off, and 86% had the right sign. So rev-vdW-DF2 missed our pass mark (0.2 eV and 25%, with differences under 50% off and 85% right in sign). RPBE met it. Trends between faces are barely tested. No measured case had a halogen, a precursor or a large ligand, or was on Mo or a silicide.", "In all 26 whole reactions that were checked against tabulated enthalpies (of metal halides, carbonyls and RuO₄), all four methods put the way from the gaseous precursor to the film too far uphill, by a mean 1.6 to 1.9 eV a molecule (47% to 57% of the mean size). Their spread doesn't show this error, and how it's shared among the steps is unknown.", "That check is of clean faces. Among spectators only two values were checked, water's binding among O on Ru and CO's barrier to burning among O on Rh (with 0.44 of a layer, against the measured 0.5), and the mean absolute error was 0.18 eV (20% of the mean size) in rev-vdW-DF2, 0.33 (37%) in r²SCAN+rVV10, 0.18 (21%) in optB88-vdW and 0.27 (30%) in RPBE. These are too few for a pass.", "A lower arrangement may exist. A fragment that is no step's reactant has seldom had such a start.", "Of 161 random states and tops on covered faces, a search twice as long from another seed found one lower by over 0.1 eV for 29 (18%), by 1.12 eV at most, and only a higher one for 25. It found one for 1 of the 2 that had none.", "In 14 random cases with no spin in the narrower cells, VASP's r²SCAN+rVV10 gave the saddles' heights over their two ends within 0.008 eV of this program's on average (1.0% of their mean size), and 0.04 eV at worst."], "outcome": "On the lowest proposed path DFT couldn't converge this step's saddle, so the barrier is only an estimate, which may be too high or too low. The top is no stationary point: DFT relaxed it with its reacting coordinates held where PET-MAD's path was highest, and with springs on any other bond within the adsorbate that was about to part. ", "top_above_the_reactants_eV": {"clean": {"r²SCAN+rVV10": 1.58, "optB88-vdW": 1.51, "RPBE": 1.5}}, "top_above_the_free_molecule_eV": {"clean": {"r²SCAN+rVV10": -0.19, "optB88-vdW": 0.13, "RPBE": 1.76}}, "in_rev-vdW-DF2": {"apart": {"Rh(C2H4)2(Cp)*": "C to 1 Rh (×3)"}, "at_the_top": {"bonds_to_the_slab_Å": {"C14–Rh(s)": [2.19], "C16–Rh(s)": [2.33], "C18–Rh(s)": [2.19], "C22–Rh(s)": [2.19]}, "own_bonds_Å": {"C2–C5": 1.33, "Rh1–C8": 2.1, "Rh1–C11": 2.1, "C8–C11": 1.42, "Rh1–C14": 2.4, "Rh1–C16": 2.26, "C14–C16": 1.46, "Rh1–C18": 2.35, "C16–C18": 1.48, "Rh1–C20": 2.06, "C18–C20": 1.48, "Rh1–C22": 2.48, "C14–C22": 1.49, "C20–C22": 1.48}, "bader_charge_e": -0.12, "bader_charges_e": {"Rh1": 0.32, "C2": -0.06, "C5": -0.05, "C8": -0.1, "C11": -0.11, "C14": -0.14, "C16": -0.17, "C18": -0.12, "C20": -0.06, "C22": -0.08}, "work_function_eV": {"the_layer_alone": 4.21, "with_it": 3.99}, "to_the_nearest_spectators_Å": ["H6–H(l) 2.56", "H19–N(l) 2.79", "H21–N(l) 2.88"]}}, "notes": ["In RPBE the reactant lies above the free molecule at this structure, so barriers and rates from that state mean little there."], "doubts": ["The barrier to getting through the layer from the gas has no estimate here, and may be what limits this step."], "run_times": ["a search for a fragment's layers with the learned potential PET-MAD (162 atoms): 2,649 s on 16 vCPUs (AMD EPYC).", "anneals by molecular dynamics, and relaxations with a learned potential, and not DFT (112 atoms): 134 s on one shared H100.", "relaxations with a learned potential, and not DFT (112 atoms): 1 s on one shared H100.", "rev-vdW-DF2 relaxation of a slab in our DFT code, 4 runs (112 atoms): 78 to 91 s each on 16 vCPUs (AMD EPYC).", "rev-vdW-DF2 single point on a slab in our DFT code, with a search for lower electronic states, 4 runs (112 to 135 atoms): 47 to 4,525 s each on 16 vCPUs (AMD EPYC, Intel Xeon).", "a search for a fragment's poses with the learned potential PET-MAD (123 atoms): 1,338 s on 16 vCPUs (AMD EPYC).", "a search for a step's saddles with the learned potential PET-MAD, 2 runs (123 to 135 atoms): 3,145 to 4,425 s each on 16 vCPUs (AMD EPYC, Intel Xeon).", "a search for a fragment's poses among spectators with the learned potential PET-MAD (135 atoms): 405 s on 16 vCPUs (AMD EPYC).", "rev-vdW-DF2 search for a saddle and its ends in our DFT code, with the learned potential PET-MAD choosing the steps (135 atoms): 17,591 s on 16 vCPUs (Intel Xeon).", "r²SCAN+rVV10 single point on a slab in our DFT code, with a search for lower electronic states, 2 runs (112 to 135 atoms): 288 to 404 s each on 16 vCPUs (AMD EPYC).", "optB88-vdW single point on a slab in our DFT code, with a search for lower electronic states, 2 runs (112 to 135 atoms): 104 to 199 s each on 16 vCPUs (AMD EPYC).", "RPBE single point on a slab in our DFT code, with a search for lower electronic states, 2 runs (112 to 135 atoms): 91 to 133 s each on 16 vCPUs (AMD EPYC).", "rev-vdW-DF2 force constants of an adsorbate by finite differences in our DFT code, 4 runs (135 atoms): 1,430 to 2,714 s each on 16 vCPUs (AMD EPYC)."]}